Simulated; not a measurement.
{"formula": "Bi3InSe6", "space_group": "P2_1/m", "property": "electric field gradients and quadrupole couplings", "method": {"name": "r²SCAN+rVV10", "program": "dft", "known_error": "In our tests on 74 crystals, 83 quadrupole couplings of various elements lay typically 10% from the measured ones, and within 25% four times in five, though small ones can be far off."}, "notes": ["The gradients are for atoms at rest. Vzz is the tensor's principal value of largest size. A coupling is the size of eQVzz/h, for the isotope's tabulated quadrupole moment Q (Stone, IAEA, INDC(NDS)-0833, 2021, and for Bi arXiv:2503.19488). A site's number counts its element's sites in the structure's order. The gradients are calculated with harder PAW data than usual, which can change the gradients at elements other than Bi by about a tenth.", "Spin–orbit coupling is left out, which can move the gradients at and beside Bi and In. In our tests it moved some heavy elements' by next to nothing, and Bi's in Bi₂Se₃ by over half.", "The remaining notes are on the crystal's structure and ground state.", "The ground state's band edges weren't searched for again with spin–orbit coupling, so its gap with that may be too wide. The ground state's two gaps alone don't show whether spin–orbit coupling has inverted the bands.", "Without spin–orbit coupling, the gap in r²SCAN+rVV10 of a compound of Pb, Bi or Po can be far wider than the real one, as it is in PbTe and Bi₂Te₃.", "With spin–orbit coupling a gap in r²SCAN+rVV10 is usually too narrow, unless the bands are inverted, so it needn't be nearer the real one than the gap without."], "caution": "Some of these results are doubtful; see the notes after them.", "structure": {"cell": {"a": 9.526, "b": 4.068, "c": 14.692, "beta": 92.08}, "sites": [["Bi", "2e", 0.0121, 0.25, 0.1453], ["Bi", "2e", 0.4425, 0.25, 0.7183], ["Bi", "2e", 0.8512, 0.25, 0.4372], ["In", "2e", 0.6573, 0.25, 0.9527], ["Se", "2e", 0.1503, 0.25, 0.4277], ["Se", "2e", 0.1596, 0.25, 0.9821], ["Se", "2e", 0.1561, 0.25, 0.7193], ["Se", "2e", 0.5202, 0.25, 0.1099], ["Se", "2e", 0.5337, 0.25, 0.4074], ["Se", "2e", 0.7989, 0.25, 0.7959]], "relaxed_in": "r²SCAN+rVV10", "starting_structure": "a calculated one from the Alexandria database"}, "values": {"sites": {"Bi1": {"Vzz_1e21_V_per_m2": -15.7, "asymmetry": 0.41, "Vzz_axis": "at 39° to its shortest bond (to Se)", "isotope": "209Bi", "quadrupole_coupling_size_MHz": 160, "highest_NQR_line_MHz": 26.3}, "Bi2": {"Vzz_1e21_V_per_m2": -15.6, "asymmetry": 0.35, "Vzz_axis": "at 43° to its shortest bond (to Se)", "isotope": "209Bi", "quadrupole_coupling_size_MHz": 159, "highest_NQR_line_MHz": 26.3}, "Bi3": {"Vzz_1e21_V_per_m2": 4.55, "asymmetry": 0.92, "Vzz_axis": "at 52° to its shortest bond (to Se)", "isotope": "209Bi", "quadrupole_coupling_size_MHz": 46.4, "highest_NQR_line_MHz": 7.18}, "In": {"Vzz_1e21_V_per_m2": -7.05, "asymmetry": 0.28, "isotope": "115In", "quadrupole_coupling_size_MHz": 132, "highest_NQR_line_MHz": 21.8}, "Se1": {"Vzz_1e21_V_per_m2": -3.58, "asymmetry": 0.41}, "Se2": {"Vzz_1e21_V_per_m2": 5.55, "asymmetry": 0.4}, "Se3": {"Vzz_1e21_V_per_m2": 18.7, "asymmetry": 0.24}, "Se4": {"Vzz_1e21_V_per_m2": -5.45, "asymmetry": 0.43}, "Se5": {"Vzz_1e21_V_per_m2": -17.8, "asymmetry": 0.41}, "Se6": {"Vzz_1e21_V_per_m2": -9.7, "asymmetry": 0.04}}}, "ground_state": {"method": "r²SCAN+rVV10", "program": "dft", "energy_above_hull_meV_per_atom": 17, "magnetic_order": "none"}, "notes_on_the_results": {"notes": ["By Löwdin's projections, Bi1's p orbital along the axis of Vzz holds 0.80 electrons, and the two across it 0.74 each on average; Bi2's p orbital along the axis of Vzz holds 0.85 electrons, and the two across it 0.77 each on average; Bi3's p orbital along the axis of Vzz holds 0.75 electrons, and the two across it 0.78 each on average. These counts move charge from anions to cations, so they compare only between sites with like neighbours, and to about 0.03 electron. In our tests an imbalance of under 0.2 electron followed the gradient poorly.", "Where the asymmetry is near 1, Vzz's sign and axis say little.", "The remaining notes are on the crystal's structure and ground state.", "The crystal's relaxation moved far from the starting structure.", "Another structure of this formula, one from the Materials Project in space group R3m, lies 12 meV per atom below the crystal."]}, "run_times": {"this_property": ["r²SCAN+rVV10 single point with electric field gradients (20 atoms, 72 k-points, 800 eV cutoff): 74 s on 16 vCPUs (AMD EPYC).", "r²SCAN+rVV10 single point (20 atoms, 72 k-points): 31 s on 16 vCPUs (AMD EPYC).", "Together these used 28 vCPU-minutes."]}}